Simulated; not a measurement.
{"formula": "Ca3CoMnO6", "space_group": "C2/c", "property": "band gap and magnetic moments under pressure", "method": {"name": "r²SCAN+U (U = 2.3 eV on Co and 1.7 eV on Mn), from cells of slightly less and more volume with the shape and atoms relaxed, at 0 K", "program": "dft", "known_error": "In our tests of r²SCAN on nine mostly stiff crystals without moments, the gap's dE/d ln V was on average 1.0 eV from the measured one and its dE/dP 7 meV per GPa, though a soft crystal's error per GPa can be many times that, and those tests say nothing of a magnet's slopes."}, "notes": ["The remaining notes are on the crystal's structure and ground state.", "In our tests on oxides, the gap in r²SCAN with a U missed measured ones by 0.5 eV on average, and was about as often too wide as too narrow.", "r²SCAN+U can choose the wrong magnetic order, or give one to a crystal that really has none.", "With a U, an order of the d orbitals can distort a crystal far more than it really does."], "caution": "Some of these results are doubtful; see the notes after them.", "values": {"gap_slope_with_pressure_meV_per_GPa": 8.2, "gap_slope_with_log_volume_eV": -1.11, "least_direct_gap_slope_with_log_volume_eV": -1.26, "log_moment_slope_with_log_volume": 0.26, "hydrostatic_bulk_modulus_GPa": 135}, "structure": {"cell": {"a": 8.809, "b": 9.118, "c": 6.32, "beta": 92.64}, "sites": [["Ca", "4e", 0, 0.1107, 0.25], ["Ca", "8f", 0.1829, 0.43, 0.3877], ["Co", "4e", 0, 0.7454, 0.25], ["Mn", "4c", 0.25, 0.25, 0], ["O", "8f", 0.0644, 0.3508, 0.0434], ["O", "8f", 0.1309, 0.0845, 0.9156], ["O", "8f", 0.2333, 0.3142, 0.7137]], "relaxed_in": "r²SCAN+U (U = 2.3 eV on Co and 1.7 eV on Mn)", "starting_structure": "a measured one from the Crystallography Open Database"}, "ground_state": {"method": "r²SCAN+U", "program": "dft", "energy_above_hull_meV_per_atom": 0, "band_gap_eV": 2.52, "magnetic_order": "ferrimagnetic"}, "notes_on_the_results": {"notes": ["With 2% less and more volume (steps of 0.02 in ln V), and the shape and atoms relaxed, in the same magnetic order, the pressure changes by +2.83 and −2.59 GPa, which is a bulk modulus of 135 GPa. Each 1% of volume changes a by 0.30%, b by 0.37% and c by 0.33%, and the angles too.", "The r²SCAN+U gap changes by +22 meV when squeezed and by −23 meV when stretched, so dE/d ln V is −1.11 eV and dE/dP is 8.2 meV per GPa.", "The least direct gap changes by +25 meV when squeezed and by −26 meV when stretched, so its dE/d ln V is −1.26 eV and its dE/dP is 9.3 meV per GPa.", "The integral of the spin density's size, which is 0.56 μB per atom, changes by −0.51% when squeezed and by +0.52% when stretched, so d ln m/d ln V is 0.26.", "Its elastic constants didn't settle whether the structure is mechanically stable, and these results are for it with its symmetry kept.", "The remaining notes are on the crystal's structure and ground state.", "The crystal's relaxation began in space group R-3c with 22 atoms in the primitive cell, and didn't keep that symmetry."]}, "run_times": {"this_property": ["r²SCAN+U relaxation in a fixed cell, 7 runs (22 atoms, 150 k-points, spin-polarised): from 21 s (1 step) to 57 s (6 steps) on 16 vCPUs (AMD EPYC), summing to 4.3 min.", "r²SCAN+U single point with band energies, 3 runs (22 atoms, 150 k-points, bands at 46 k-points, spin-polarised): 23 to 26 s each on 16 vCPUs (AMD EPYC), summing to 75 s.", "Together these used 88 vCPU-minutes."]}}